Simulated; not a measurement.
{"property": "XPS core-level shifts at a defect", "host": "zinc-blende GaP", "formula": "GaP", "space_group": "F-43m", "defect": "Ru on a site of Ga", "symbol": "Ru_Ga(+1)", "charge": 1, "series": ["Core-level shifts of the host's atoms around a guest on a site of Ga in zinc-blende GaP"], "method": "Every value is calculated by DFT, and not measured, in the plane-wave PAW program VASP 6.6.1. The cell has 216 sites, on a lattice from r²SCAN in our DFT code, with one mean-value k-point, a cutoff of 410 eV, a finer grid for the density than usual and the PAW files Ga_GW, P_GW and Ru_pv. The Ga that gets a hole has Ga_d_GW instead, whose d shell is in the valence, both with the hole and without, but not in the relaxation or the table of atoms. The start is the lowest state of this charge in an earlier search of many sites, shapes and spins, in r²SCAN and HSE06. Its relaxation is in the meta-GGA r²SCAN, as a closed shell. That state's bonds, charges and core levels are used to choose at most three atoms, within 5.5 Å of the defect. On that structure, r²SCAN, the screened hybrid HSE06 and the GGA PBEsol give each one's binding energy as the difference of two total energies (ΔSCF), without and with a whole core hole. Its electron leaves the cell, the valence electrons relax, and the atoms and the other core electrons are held. The hole has no spin, and there is no spin–orbit coupling. Such an energy holds a constant of the PAW file, so only its shift is given, from a reference in the same supercell. Our own code aligns each cell with the perfect one by its far atoms' core levels, and takes out the potential of a charged defect's images, as Kumagai and Oba's point charges (Phys. Rev. B 89, 195205) in the crystal's calculated static permittivity. Bader charges are from critic2, with the smooth valence density summed in the whole density's basins, so they can differ from all-electron ones. The warm-ups start from neutral atoms' density, which in a charged cell draws a harmless warning from VASP's mixer (BRMIX).", "definitions": "A positive shift is to a higher binding energy. It's that between two peaks of one sample, with one Fermi level, in the limit of few defects. A defect that moves the Fermi level also moves all the peaks together, which isn't counted. A charged defect's own potential is counted, with no screening by free carriers or by a nearby defect of the other sign. The initial-state part is from the Kohn–Sham core level in the ground state, and the screening part is the rest, which is negative where the electrons screen the hole better than at the reference. The final state is the one that an SCF with a closed shell reached, and there are no satellites, widths or intensities. Few atoms lie beside a dilute defect, so a shift doesn't show that its peak could be seen. A small v is a vacancy.", "lab_check": "This method missed its lab check, whose mark was a mean miss of 25%. On 36 shifts of a host's atom with one or two known bonds changed, r²SCAN's mean miss was 0.63 eV, or 56% of the measured shifts' mean size (59% in HSE06 and 52% in PBEsol). Of the 34 that were measured at 0.3 eV or more, it gave 33 the right sign and 1 almost no shift, but it gave the smaller shift of Si–H in silicon the wrong sign. All are lines of O, C, Si, Ge or As, so no metal's line was checked, and none was measured at a lone defect in a bulk crystal. They are of the same bond at a surface, at an interface or in a film, where its strain, screening and charge differ. Our shift was too large in 13 of the 14 where our defect was charged (mostly O–H), and too small in 15 of the 22 where it was neutral. On 6 shifts between two forms of a guest, mostly in heavily doped or implanted samples, r²SCAN's mean miss was 2.55 eV (89%), with every sign right. Most of that miss is from two shifts in SiO₂ between forms of opposite charge, which it made about 2.5 times too large.", "known_error": "In our tests in r²SCAN, a cell about twice as large moved 35 shifts at 16 charged defects by a mean 0.02 eV (1.5% of their mean size) and at most 0.08, and 12 shifts at 6 neutral ones by a mean 0.04 eV (6%) and at most 0.15, at a deep defect in silicon. A cutoff of 600 eV with harder PAW files for the light elements moved 20 shifts by a mean 0.01 eV (0.7%). Like atoms' core levels in the perfect cells differ by up to 0.04 eV, and mostly by under 0.01, so a shift of under 0.1 eV means little. Searching 47 defects again, with three times the random moves, found a state that was over 0.1 eV lower at 5 of their 154 stable charges (3%), all in oxides.", "notes": ["Ru's own line isn't given, as this defect is the reference for Ru's other forms in this crystal.", "With one k-point, atoms that should be alike beside a deep defect in silicon can differ in their places and shifts, and the most shifted of them is the one given. This host has shown the same error.", "In our tests on a few gas molecules, the frozen core of this PAW file for P made P 2p shifts about 8% larger than all-electron ΔSCF's in PySCF."], "lines": [{"line": "P 2p", "atom": "P3", "which": "the P whose bonds the defect changes most, or one of several such, which is on or near a site of its own, 2.3 Å from the nearest part of the defect", "neighbours_in_r²SCAN": "1 Ru at 2.27 Å and 3 Ga at 2.41 Å", "Bader_charge_in_r²SCAN_e": -0.57, "against": "the line of P in the perfect crystal", "shift_eV": {"r²SCAN": 0.53, "HSE06": 0.58, "PBEsol": 0.48}, "agreement_between_methods": "The three methods agree on the sign. They span 0.10 eV, or 19% of their mean size.", "parts_in_r²SCAN_eV": {"initial_state": 0.68, "screening": -0.15}, "alignment_and_images_included_in_r²SCAN_eV": 0.2, "reference_sites_in_r²SCAN": [{"neighbours": "4 Ga at 2.36 Å", "Bader_charge_e": -0.8}]}, {"line": "Ga 2p", "atom": "Ga7", "which": "of the Ga at and around the defect, the one with the largest initial-state shift, which is on or near a site of its own, 3.8 Å from the nearest part of the defect", "neighbours_in_r²SCAN": "4 P at 2.35 to 2.41 Å", "Bader_charge_in_r²SCAN_e": 0.78, "against": "the line of Ga in the perfect crystal", "shift_eV": {"r²SCAN": 0.21, "HSE06": 0.24, "PBEsol": 0.18}, "agreement_between_methods": "The three methods agree on the sign. They span 0.06 eV, or 29% of their mean size.", "parts_in_r²SCAN_eV": {"initial_state": 0.27, "screening": -0.06}, "alignment_and_images_included_in_r²SCAN_eV": 0.19, "reference_sites_in_r²SCAN": [{"neighbours": "4 P at 2.36 Å", "Bader_charge_e": 0.8}]}], "structure_in_r²SCAN": {"shape": "One Ru lies on a 4-fold site of Ga, with 4 P at 2.27 Å.", "largest_force_eV_per_Å": 0.02, "triplet_above_the_closed_shell_at_this_structure_and_k_point_eV": 1.06, "nearest_and_most_shifted_atoms": {"columns": "atom, x, y and z (Å from the defect's middle), Bader charge (e), and initial-state shift (eV; Ga 2p and P 2p) from its own site in the perfect crystal, or for one of the defect's own atoms from its reference. The initial-state shifts of Ga are rough here, with the d shell frozen, which has moved them by up to 0.6 eV, or more than their size", "rows": ["Ru1 0.000 0.000 0.000 +0.13 –", "P2 1.303 1.320 1.302 -0.57 +0.68", "P3 -1.308 1.309 -1.308 -0.57 +0.68", "P4 1.303 -1.302 -1.319 -0.57 +0.68", "P5 -1.319 -1.303 1.303 -0.57 +0.68", "Ga6 0.019 -2.717 2.717 +0.78 +0.29", "Ga7 2.718 -0.017 2.717 +0.78 +0.29", "Ga8 2.718 -2.717 0.017 +0.78 +0.29", "Ga9 -2.732 -2.718 -0.034 +0.78 +0.28", "Ga10 -0.033 -2.717 -2.732 +0.78 +0.28", "Ga11 -2.732 0.034 2.718 +0.78 +0.28", "Ga12 -0.033 2.732 2.718 +0.78 +0.28", "Ga13 2.719 2.732 -0.034 +0.78 +0.28", "Ga14 2.719 0.034 -2.732 +0.78 +0.28", "Ga15 -2.728 2.728 0.019 +0.78 +0.28", "Ga16 -2.727 -0.019 -2.728 +0.78 +0.28"]}, "primitive_cell_Å": ["2.7260 -2.7260 0.0000", "-2.7260 0.0000 -2.7260", "2.7260 2.7260 0.0000"], "supercell_matrix": [[-3, -6, -3], [-3, 0, 3], [-3, 0, -3]], "nearest_image_Å": 16.4}, "run_times": ["r²SCAN relaxation in VASP, with core levels and a triplet's single point (216 atoms): 1,273 s on 16 vCPUs (AMD EPYC).", "r²SCAN relaxation of the perfect cell in VASP, with core levels (216 atoms): 505 s on 16 vCPUs (AMD EPYC).", "r²SCAN single point in VASP, and its Bader charges in critic2, 2 runs (216 atoms): 823 to 1,171 s each on 16 vCPUs (AMD EPYC, Intel Xeon).", "r²SCAN single points without a core hole and with each, in VASP, from a semilocal warm-up, 4 runs (216 atoms): 912 to 1,956 s each on 16 vCPUs (AMD EPYC, Intel Xeon).", "HSE06 single point without a core hole, in VASP, from a semilocal warm-up, 4 runs (216 atoms): 1,678 to 2,287 s each on 16 vCPUs (AMD EPYC, Intel Xeon).", "HSE06 single point with a core hole, in VASP, from a semilocal warm-up, 4 runs (216 atoms): 1,663 to 2,580 s each on 16 vCPUs (AMD EPYC, Intel Xeon).", "PBEsol single points without a core hole and with each, in VASP, from a semilocal warm-up, 4 runs (216 atoms): 360 to 619 s each on 16 vCPUs (AMD EPYC).", "PBEsol single point without a core hole, in VASP, from a semilocal warm-up (216 atoms): 176 s on 16 vCPUs (Intel Xeon)."]}